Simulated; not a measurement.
{"material": "P6₃/mmc Ti₂AlN(0001) on Pnma Co₂Si(100)", "family": "joints between two conductors", "design": {"substrate": "Co2Si", "film": "Ti2AlN", "fit": 1}, "method": "One abrupt interface between two stoichiometric slabs in vacuum, at 0 K, with the film strained to the substrate. Indices are on the axes of each space group's standard setting. Each crystal was relaxed beforehand in r²SCAN+rVV10 in VASP. The learned potential PET-MAD ranked its faces and endings, and with D3 chose the arrangement, and but for magnetic metals and some other magnets set the film's thinning and inner displacements and each slab's far face, which DFT holds as they are. r²SCAN+rVV10 in our DFT code (PAW, 480 eV, dipole correction) relaxed up to 6 Å on each side of the interface, and the same atoms of each slab alone, for up to three pairs of endings. The values are those of the pair with the highest work of separation less the cost of its two cuts, which is the potential's less what the bare slabs gain in DFT.", "check_against_measurements": {"summary": "The works were compared with published values for 30 pairs. The 6 pairs of solid elements, whose values rest on estimated surface energies, were 0.27 J/m² off (root mean square), but the 24 of a metal on a carbide, nitride or boride, mostly measured as liquid drops and then raised by 28% (the median by which the solid metals' calculated surface energies exceed their liquids' measured surface tensions), were 1.3 J/m² too high on average, and their differences hardly beat predicting none (1.15 against 1.26 J/m²). The work functions of 41 faces, nearly all of elements, were 0.31 eV off, and 0.11 eV too low on average. Works between other compounds, and the distance, are unchecked. About a fifth of the library was added after this comparison: most of its magnets, ordered alloys and semimetals, every crystal of over 24 atoms, and those with Pr, Nd or a noble gas.", "properties": {"work of separation": {"bar": "missed, with an error in a change of 1.18 J/m², against a bar of 0.45 and 1.44 for predicting no change", "least_change_taken_as_resolved": "1.45 J/m²"}, "contact potential": {"bar": "missed, with an error in a change of 0.41 eV, against a bar of 0.30 and 0.82 for predicting no change", "least_change_taken_as_resolved": "0.45 eV"}}}, "warnings": ["Co₂Si is taken to have no magnetic order, and so has no spin here, whether or not r²SCAN would give it a moment.", "Nothing tests how far the two crystals would react in time, or whether this interface could be grown. Other faces, endings or oxygen contents can give very different values."], "substrate": {"formula": "Co2Si", "space_group": "Pnma", "lattice_lengths_A": [4.798, 3.659, 6.982], "face": "(100)", "cells_in_the_ending": 1, "outer_planes_before_relaxing": "Co, Co at 0.4 Å, CoSi at 1.1 Å, CoSi at 1.7 Å", "on_the_relaxed_bare_face": "each element's outermost atom lies at a depth of 0.0 Å for Co and 0.8 Å for Si", "bare_work_function_eV": 4.06}, "film": {"formula": "Ti2AlN", "space_group": "P6_3/mmc", "lattice_lengths_A": [2.975, 2.975, 13.605], "face": "(0001)", "cells_in_the_ending": 1, "outer_planes_before_relaxing": "Ti, N at 1.2 Å, Ti at 2.3 Å", "on_the_relaxed_bare_face": "each element's outermost atom lies at a depth of 0.0 Å for Ti, 1.1 Å for N and 4.5 Å for Al", "note": "The lattice lengths are the unstrained crystal's, and the bare levels the strained film's.", "bare_work_function_eV": 4.87}, "fit": "10 cells of Ti₂AlN(0001) on 3 of Co₂Si(100), with [5-4-10] along [011], in 76.7 Å² and 170 atoms; the film is strained by +3.1% and −3.0% in the plane and +0.1% along its normal", "values": {"work_of_separation_J_per_m2": 5.47, "shortest_distance_across_A": 2.15, "contact_potential_eV": 0.82}, "standard_errors": {"work_of_separation_J_per_m2": 0.17, "contact_potential_eV": 0.18, "shortest_distance_across_A": 0.02}, "definitions": {"work_of_separation_J_per_m2": "The energy to part the interface into two relaxed slabs, with the film still strained.", "shortest_distance_across_A": "The shortest distance between an atom of the substrate and one of the film.", "contact_potential_eV": "The film's work function less the substrate's, on the bare faces that join.", "standard_errors": "Rough allowances for tied endings, a field in a slab, charge in r²SCAN's bands or a semimetal's gap on the k-mesh. They aren't statistical, and leave out the method's own error."}, "search": ["the learned potential PET-MAD, with D3's dispersion, relaxed 96 placings of 6 pairs of endings, and has a work of separation of 5.92 J/m² for this one", "Co₂Si ends, before relaxing and in one cell of its face, in Co, Co at 0.4 Å, CoSi at 1.1 Å, CoSi at 1.7 Å", "Ti₂AlN ends, before relaxing and in one cell of its face, in Ti, N at 1.2 Å, Ti at 2.3 Å"], "other_endings": ["in the same DFT with Co₂Si ending in Co, CoSi at 0.7 Å, CoSi at 1.3 Å, Co at 2.0 Å, which ranks 0.22 J/m² behind: contact potential +0.47 eV and work of separation 5.14 J/m², with a bare work function of 4.41 eV for Co₂Si and Ti–Co nearest across (its joined cell's furthest atom, of Si, moved 0.42 Å)", "in the same DFT with Co₂Si ending in CoSi, CoSi at 0.7 Å, Co at 1.4 Å, Co at 1.8 Å, which ranks 0.58 J/m² behind: contact potential +0.11 eV and work of separation 4.90 J/m², with a bare work function of 4.77 eV for Co₂Si and Ti–Co nearest across (its joined cell's furthest atom, of Co, moved 0.31 Å)", "another pair of endings ties with the first, in this ranking or in the potential's alone, so its values could have come first"], "bonding": "shortest distance across 2.15 Å (Ti–Co, the film's atom first); contacts within 1.17 times their covalent radii and 0.7 Å of both atoms' shortest: Ti–Co 28.7 per nm² at 2.15–3.29 Å, Ti–Si 9.1 per nm² at 2.74–3.01 Å", "structure": {"cell_A": [[3.659, 6.982, 0.0], [-7.319, 6.982, 0.0], [0.0, 0.0, 38.4]], "symbols": "Co Si Si Co Co Co Co Si Si Co Co Co Co Si Si Co Co Co Co Si Si Co Co Co Co Si Si Co Co Co Co Si Si Co Co Co Co Si Si Co Co Co Co Si Si Co Co Co Co Si Si Co Co Co Co Si Si Co Co Co Co Si Si Co Co Co Co Si Si Co Co Co Co Si Si Co Co Co Co Si Si Co Co Co Co Si Si Co Co Co Al Ti N Ti Al Ti N Ti Al Ti N Ti Al Ti N Ti Al Ti N Ti Al Ti N Ti Al Ti N Ti Al Ti N Ti Al Ti N Ti Al Ti N Ti Al Ti N Ti Al Ti N Ti Al Ti N Ti Al Ti N Ti Al Ti N Ti Al Ti N Ti Al Ti N Ti Al Ti N Ti Al Ti N Ti Al Ti N Ti", "substrate_atoms": 90, "positions_from_the_learned_potential_A": [[-2.75, 7.46, 7.24], [-2.74, 9.7, 7.36], [-4.58, 6.29, 7.82], [-0.91, 10.92, 7.97], [-0.92, 8.59, 8.47], [-2.75, 12.38, 8.82], [-2.74, 10.02, 9.59], [-2.74, 7.69, 9.58], [-0.91, 11.21, 10.18], [-4.58, 6.54, 10.22], [-0.91, 8.93, 10.89], [-2.74, 12.02, 11.25], [-2.75, 7.43, 11.87], [-2.74, 9.74, 12.02], [-4.57, 6.24, 12.51], [-0.91, 10.93, 12.63], [-0.91, 8.5, 13.28], [-2.75, 12.44, 13.63], [-2.75, 10.01, 14.26], [-2.74, 7.73, 14.42], [-0.91, 11.2, 14.9], [-4.58, 6.55, 14.99], [-0.95, 9.0, 15.68], [-2.75, 11.93, 15.98], [-2.72, 7.48, 16.66], [-2.71, 9.64, 17.33], [-4.59, 6.19, 17.18], [-0.85, 10.93, 17.48], [-0.69, 8.61, 18.01], [-2.74, 12.35, 18.22], [-6.41, 7.46, 7.24], [0.92, 2.72, 7.36], [2.74, 6.29, 7.82], [-4.57, 10.92, 7.97], [-4.57, 8.59, 8.47], [0.91, 5.4, 8.82], [0.91, 3.04, 9.59], [-6.4, 7.69, 9.58], [-4.57, 11.21, 10.18], [2.74, 6.54, 10.22], [-4.57, 8.93, 10.89], [0.91, 5.04, 11.25], [-6.4, 7.43, 11.87], [0.92, 2.75, 12.02], [2.74, 6.24, 12.51], [-4.57, 10.93, 12.63], [-4.58, 8.51, 13.28], [0.91, 5.46, 13.63], [0.92, 3.03, 14.26], [-6.42, 7.72, 14.42], [-4.58, 11.18, 14.9], [2.74, 6.51, 15.05], [-4.58, 9.0, 15.69], [0.91, 4.91, 15.99], [-6.46, 7.43, 16.66], [0.93, 2.68, 17.25], [2.7, 6.2, 17.38], [-4.55, 10.85, 17.52], [-4.59, 8.28, 17.96], [0.8, 5.3, 18.22], [0.91, 7.46, 7.24], [-2.74, 2.72, 7.36], [-0.92, 6.29, 7.82], [-0.91, 3.94, 7.97], [-0.92, 1.61, 8.47], [-2.75, 5.4, 8.82], [-2.74, 3.04, 9.59], [0.92, 7.69, 9.58], [-0.91, 4.23, 10.18], [-0.92, 6.54, 10.22], [-0.91, 1.94, 10.89], [-2.74, 5.04, 11.25], [0.91, 7.43, 11.87], [-2.74, 2.75, 12.02], [-0.91, 6.24, 12.51], [-0.91, 3.94, 12.63], [-0.92, 1.51, 13.27], [-2.74, 5.47, 13.62], [-2.74, 3.04, 14.29], [0.92, 7.72, 14.42], [-0.91, 4.22, 14.89], [-0.91, 6.53, 15.03], [-0.87, 2.0, 15.67], [-2.74, 5.0, 15.97], [0.93, 7.39, 16.66], [-2.71, 2.75, 16.82], [-0.92, 6.38, 17.32], [-0.96, 3.92, 17.5], [-0.95, 1.48, 17.98], [-2.72, 5.48, 18.23], [-4.47, 4.47, 31.16], [-2.49, 11.0, 28.94], [-1.26, 9.84, 27.77], [-4.43, 4.48, 26.6], [-2.45, 11.0, 24.4], [-4.42, 4.45, 22.18], [-1.24, 9.78, 21.01], [-2.48, 10.93, 19.91], [-5.2, 7.27, 31.16], [-6.88, 6.81, 28.94], [-5.65, 5.65, 27.77], [-5.16, 7.27, 26.6], [-6.84, 6.81, 24.4], [-5.19, 7.27, 22.22], [-5.69, 5.63, 21.09], [-6.88, 6.91, 19.76], [-3.01, 9.36, 31.16], [-4.68, 8.9, 28.94], [-3.46, 7.74, 27.77], [-2.96, 9.37, 26.6], [-4.65, 8.9, 24.4], [-2.94, 9.34, 22.22], [-3.5, 7.72, 21.07], [-4.68, 8.95, 19.99], [-0.81, 0.98, 31.16], [1.17, 7.51, 28.94], [2.4, 6.34, 27.77], [-0.77, 0.99, 26.6], [1.21, 7.51, 24.4], [-0.78, 1.01, 22.16], [2.42, 6.39, 20.99], [1.17, 7.47, 19.62], [1.38, 3.08, 31.16], [-0.29, 2.62, 28.94], [-6.38, 8.44, 27.77], [1.43, 3.09, 26.6], [-0.26, 2.62, 24.4], [1.43, 3.11, 22.23], [-6.39, 8.48, 21.04], [-0.29, 2.68, 19.86], [-3.74, 12.15, 31.16], [1.9, 4.71, 28.94], [-4.19, 10.53, 27.77], [-3.69, 12.16, 26.6], [1.94, 4.71, 24.4], [-3.68, 12.19, 22.22], [-4.14, 10.55, 21.12], [2.0, 4.74, 19.92], [-1.55, 3.77, 31.16], [-3.22, 3.32, 28.94], [-1.99, 2.15, 27.77], [-1.5, 3.78, 26.6], [-3.18, 3.32, 24.4], [-1.52, 3.78, 22.18], [-2.0, 2.15, 20.95], [-3.2, 3.31, 19.7], [0.65, 5.87, 31.16], [-1.02, 5.41, 28.94], [0.2, 4.25, 27.77], [0.7, 5.88, 26.6], [-0.99, 5.41, 24.4], [0.7, 5.91, 22.18], [0.23, 4.27, 21.1], [-1.0, 5.38, 19.89], [-2.28, 6.57, 31.16], [-3.95, 6.11, 28.94], [-2.73, 4.95, 27.77], [-2.23, 6.58, 26.6], [-3.92, 6.11, 24.4], [-2.25, 6.55, 22.2], [-2.76, 4.93, 21.06], [-4.06, 6.11, 19.89], [-0.08, 8.66, 31.16], [-1.76, 8.2, 28.94], [-0.53, 7.04, 27.77], [-0.04, 8.67, 26.6], [-1.72, 8.21, 24.4], [-0.01, 8.66, 22.12], [-0.54, 7.03, 21.0], [-1.83, 8.11, 19.8]], "relaxed_positions_A": [[-2.75, 7.46, 7.24], [-2.74, 9.7, 7.36], [-4.58, 6.29, 7.82], [-0.91, 10.92, 7.97], [-0.92, 8.59, 8.47], [-2.75, 12.38, 8.82], [-2.74, 10.02, 9.59], [-2.74, 7.69, 9.58], [-0.91, 11.21, 10.18], [-4.58, 6.54, 10.22], [-0.91, 8.93, 10.89], [-2.74, 12.02, 11.25], [-2.75, 7.43, 11.87], [-2.74, 9.74, 12.02], [-4.57, 6.24, 12.51], [-0.91, 10.93, 12.63], [-0.92, 8.48, 13.28], [-2.75, 12.44, 13.65], [-2.74, 10.01, 14.25], [-2.74, 7.74, 14.49], [-0.93, 11.19, 14.91], [-4.57, 6.53, 15.0], [-0.94, 8.99, 15.69], [-2.75, 11.92, 15.99], [-2.74, 7.44, 16.73], [-2.74, 9.61, 17.42], [-4.59, 6.16, 17.22], [-0.88, 10.9, 17.53], [-0.71, 8.58, 18.05], [-2.76, 12.31, 18.24], [-6.41, 7.46, 7.24], [0.92, 2.72, 7.36], [2.74, 6.29, 7.82], [-4.57, 10.92, 7.97], [-4.57, 8.59, 8.47], [0.91, 5.4, 8.82], [0.91, 3.04, 9.59], [-6.4, 7.69, 9.58], [-4.57, 11.21, 10.18], [2.74, 6.54, 10.22], [-4.57, 8.93, 10.89], [0.91, 5.04, 11.25], [-6.4, 7.43, 11.87], [0.92, 2.75, 12.02], [2.74, 6.24, 12.51], [-4.57, 10.93, 12.63], [-4.57, 8.49, 13.29], [0.91, 5.46, 13.65], [0.91, 3.02, 14.25], [-6.41, 7.73, 14.47], [-4.57, 11.16, 14.92], [2.74, 6.5, 15.07], [-4.57, 9.0, 15.7], [0.92, 4.9, 15.99], [-6.46, 7.41, 16.71], [0.93, 2.67, 17.29], [2.7, 6.21, 17.42], [-4.55, 10.86, 17.54], [-4.62, 8.27, 18.0], [0.81, 5.28, 18.22], [0.91, 7.46, 7.24], [-2.74, 2.72, 7.36], [-0.92, 6.29, 7.82], [-0.91, 3.94, 7.97], [-0.92, 1.61, 8.47], [-2.75, 5.4, 8.82], [-2.74, 3.04, 9.59], [0.92, 7.69, 9.58], [-0.91, 4.23, 10.18], [-0.92, 6.54, 10.22], [-0.91, 1.94, 10.89], [-2.74, 5.04, 11.25], [0.91, 7.43, 11.87], [-2.74, 2.75, 12.02], [-0.91, 6.24, 12.51], [-0.91, 3.94, 12.63], [-0.92, 1.5, 13.28], [-2.74, 5.47, 13.64], [-2.75, 3.03, 14.28], [0.91, 7.72, 14.46], [-0.91, 4.2, 14.9], [-0.91, 6.51, 15.07], [-0.88, 1.99, 15.69], [-2.77, 4.97, 15.99], [0.91, 7.37, 16.7], [-2.71, 2.72, 16.94], [-0.93, 6.35, 17.38], [-0.94, 3.93, 17.45], [-0.94, 1.48, 18.02], [-2.71, 5.38, 18.27], [-4.44, 4.47, 31.25], [-2.45, 11.0, 29.02], [-1.22, 9.83, 27.86], [-4.39, 4.48, 26.69], [-2.42, 11.0, 24.49], [-4.41, 4.45, 22.23], [-1.22, 9.79, 21.07], [-2.47, 10.95, 19.96], [-5.17, 7.26, 31.25], [-6.84, 6.81, 29.02], [-5.62, 5.64, 27.86], [-5.12, 7.27, 26.69], [-6.81, 6.81, 24.49], [-5.18, 7.27, 22.27], [-5.67, 5.63, 21.14], [-6.85, 6.89, 19.81], [-2.97, 9.36, 31.25], [-4.65, 8.9, 29.02], [-3.42, 7.74, 27.86], [-2.93, 9.37, 26.69], [-4.61, 8.9, 24.49], [-2.93, 9.35, 22.28], [-3.47, 7.71, 21.13], [-4.66, 8.94, 20.04], [-0.78, 0.98, 31.25], [1.21, 7.51, 29.02], [2.43, 6.34, 27.86], [-0.73, 0.99, 26.69], [1.24, 7.51, 24.49], [-0.77, 1.0, 22.21], [2.44, 6.38, 21.04], [1.19, 7.48, 19.7], [1.42, 3.08, 31.25], [-0.26, 2.62, 29.02], [-6.35, 8.44, 27.86], [1.47, 3.08, 26.69], [-0.22, 2.62, 24.49], [1.44, 3.1, 22.28], [-6.38, 8.47, 21.1], [-0.27, 2.66, 19.9], [-3.7, 12.15, 31.25], [1.94, 4.71, 29.02], [-4.15, 10.53, 27.86], [-3.66, 12.16, 26.69], [1.98, 4.71, 24.49], [-3.67, 12.19, 22.27], [-4.14, 10.55, 21.17], [2.0, 4.74, 19.97], [-1.51, 3.77, 31.25], [-3.18, 3.32, 29.02], [-1.96, 2.15, 27.86], [-1.46, 3.78, 26.69], [-3.15, 3.32, 24.49], [-1.5, 3.77, 22.24], [-1.97, 2.15, 21.02], [-3.19, 3.3, 19.77], [0.69, 5.87, 31.25], [-0.99, 5.41, 29.02], [0.24, 4.25, 27.86], [0.73, 5.88, 26.69], [-0.95, 5.41, 24.49], [0.72, 5.9, 22.25], [0.24, 4.26, 21.14], [-0.97, 5.39, 19.94], [-2.24, 6.57, 31.25], [-3.92, 6.11, 29.02], [-2.69, 4.95, 27.86], [-2.19, 6.58, 26.69], [-3.88, 6.11, 24.49], [-2.24, 6.55, 22.26], [-2.73, 4.93, 21.13], [-4.02, 6.11, 19.92], [-0.04, 8.66, 31.25], [-1.72, 8.2, 29.02], [-0.49, 7.04, 27.86], [0.0, 8.67, 26.69], [-1.68, 8.2, 24.49], [-0.0, 8.65, 22.2], [-0.52, 7.03, 21.07], [-1.78, 8.14, 19.9]], "largest_force_eV_per_A": 0.038}, "notes_on_the_results": {"warnings": ["Co₂Si relaxed to a volume 6% under that of the measured structure from which it started."]}, "run_times": ["structure search with the learned potential PET-MAD and D3 (170 atoms): 385 s on 16 vCPUs (Intel Xeon).", "r²SCAN+rVV10 relaxation of a slab in our DFT code, 7 runs (80 to 170 atoms): 71 to 833 s each on 16 vCPUs (AMD EPYC, Intel Xeon).", "r²SCAN+rVV10 single point of a slab in our DFT code, 7 runs (80 to 170 atoms): 93 to 695 s each on 16 vCPUs (AMD EPYC, Intel Xeon)."]}